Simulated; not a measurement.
{"formula": "IrPSe", "space_group": "Pbca", "property": "refractive index and optical absorption", "method": {"name": "r²SCAN by independent particles, moved to HSE06's gap, without excitons, local fields, phonons or spin–orbit coupling", "program": "dft", "known_error": "In our tests on 54 crystals with direct gaps over 1.2 eV, it missed the refractive index measured below the gap by 3% on average, while Abbe numbers were about a quarter too high, and absorption near the edge was often only half the measured."}, "notes": ["If p, d or f levels of Ir form a band edge, spin–orbit coupling mixes them, which can brighten a weak or forbidden transition, though not one that parity forbids, and can shrink the spread between polarisations.", "The onsets share the error of HSE06's gap. In our tests on nine compounds of Pd, Pt or Ir without moments, none an oxide, fluoride or chloride, HSE06 missed the measured gap by 0.3 eV on average, either way.", "The remaining notes are on the crystal's structure and ground state.", "The gap in r²SCAN is typically 20 to 30% too narrow, by our tests."], "caution": "The crystal's structure or ground state is in some doubt; see the notes after the results.", "structure": {"cell": {"a": 5.83, "b": 5.908, "c": 11.771}, "sites": [["Ir", "8c", 0.0167, 0.1843, 0.1187], ["P", "8c", 0.1208, 0.6808, 0.5666], ["Se", "8c", 0.115, 0.0829, 0.3244]], "relaxed_in": "r²SCAN", "starting_structure": "a guess, made by putting other elements into another crystal's structure, and relaxing or resizing it with learned potentials"}, "values": {"refractive_index_at_long_wavelengths": 3.57, "electronic_permittivity": 12.8, "refractive_index_at_589_nm": 4.01, "refractive_index_at_589_nm_by_polarisation": {"along a": 4.02, "along b": 3.98, "along c": 4.02}, "birefringence_at_long_wavelengths": 0.038, "birefringence_at_589_nm": 0.037, "abbe_number": null, "onset_of_direct_absorption_at_1_per_μm_eV": 2.58, "onset_above_band_gap_eV": 0.26, "onset_of_direct_absorption_at_10_per_μm_eV": 2.82, "direct_absorption_at_589_nm_per_μm": 0, "efficiency_of_an_ideal_solar_cell_0.5_μm_thick_by_direct_absorption_percent": 10.2}, "ground_state": {"method": "r²SCAN", "program": "dft", "energy_above_hull_meV_per_atom": 14, "magnetic_order": "none"}, "notes_on_the_results": {"notes": ["Every transition is moved up by 0.63 eV, which makes the least direct gap 2.40 eV, as in HSE06. The band gap in HSE06 is 2.33 eV, and without phonons nothing is absorbed between the two.", "The transition across r²SCAN's least direct gap, at Γ, is forbidden or nearly so: its Kane energy 2|p|²/m is under 0.01 eV. The first transition at that point whose mean Kane energy is 1 eV or more lies 0.50 eV higher.", "Some polarisation reaches 1 per μm at 2.54 eV, and at 2.65 eV all of them do, a spread of 0.11 eV. By axis, it is first reached at 2.58 eV along a, 2.54 eV along b and 2.65 eV along c.", "Up to 9 eV, the mean ε₂, smoothed by 0.1 eV, has a peak of 20 at 4.6 eV.", "The mean index rises by 0.5605 from 656 to 486 nm, for an Abbe number of 5.4, which doesn't count, since the crystal absorbs at or near those wavelengths.", "Sunlight (AM1.5G) offers 8.5 mA/cm² above the band gap of 2.33 eV, of which a film 500 nm thick on a mirror, with no reflection at its front, absorbs 5.5 by direct transitions. With only the radiative loss of a perfect absorber with that gap, a film's efficiency would be 10.2%.", "The remaining notes are on the crystal's structure and ground state.", "The crystal lies 14 meV per atom above another structure of this formula, one from our own calculations in space group Pca2_1."]}, "run_times": {"this_property": ["HSE06 single point with band energies (24 atoms, 24 k-points, bands at 8 k-points): 64 s on 16 vCPUs (Intel Xeon).", "r²SCAN single point with independent-particle optics (24 atoms, 48 k-points, 24-point k-mesh for the optics, 274 bands, k·p interpolation between the k-points): 3.6 min on 4 vCPUs (Intel Xeon).", "r²SCAN single point with independent-particle optics (24 atoms, 48 k-points, 1 k-point for the optics, 77 empty bands): 60 s on 4 vCPUs (Intel Xeon).", "Together these used 35 vCPU-minutes."]}}